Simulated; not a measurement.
{"series": "Rh adatoms at a B step (with a triangular microfacet) of metals' close-packed faces", "what_changes": "the substrate's metal", "about": "These values are gathered from the members' own records, and the series may have further members that aren't given here. A pair of members is compared in the methods that have both. The methods disagree on it if two put it in opposite orders, each by more than any stated margin, and it's otherwise too close to tell if one is within that margin. Signs are counted likewise. A percentage is null where the mean size is within the margin. Agreement between methods doesn't show that they're right.", "quantities": [{"quantity": "energy at the step's foot, from the terrace, in eV", "methods_and_checks": ["Plane-wave PAW in the DFT code. Sites and paths were searched on a learned potential that was corrected to each member's first method, and were converged in every semilocal one, while any hybrid's values are single points. The steps lie only four to six rows apart, and wider terraces weren't tried. That, the slab's thinness and its k-mesh can each move a small value by a large part of itself. It is negative where the step's foot binds the adatom more strongly than the terrace does. It wasn't checked against measurements."], "members": [{"member": "Mg(0001)", "note": "Its own record lists a doubt, and the adatom is only metastable on the surface.", "r²SCAN+rVV10": -1.248, "PBEsol": -1.247, "RPBE": -1.021}, {"member": "Al(111)", "note": "Its own record lists a doubt, and the adatom is only metastable on the surface.", "r²SCAN+rVV10": -1.186}, {"member": "Ti(0001)", "note": "Its own record lists a doubt.", "PBEsol": -0.445, "RPBE": -0.305}, {"member": "Ni(111)", "note": "Its own record lists a doubt, and the adatom is only metastable on the surface.", "RPBE": -0.928, "r²SCAN+rVV10": -1.221}, {"member": "Cu(111)", "note": "Its own record lists a doubt, and the adatom is only metastable on the surface.", "r²SCAN+rVV10": -1.105, "PBEsol": -1.114, "RPBE": -0.88}, {"member": "Zr(0001)", "note": "Its own record lists a doubt.", "PBEsol": -0.452, "r²SCAN+rVV10": -0.552, "RPBE": -0.294}, {"member": "Ru(0001)", "note": "Its own record lists a doubt.", "PBEsol": -0.768, "r²SCAN+rVV10": -0.696, "RPBE": -0.556}, {"member": "Rh(111)", "note": "Its own record lists a doubt.", "PBEsol": -1.088, "r²SCAN+rVV10": -0.982, "RPBE": -0.818}, {"member": "Pd(111)", "note": "Its own record lists a doubt, and the adatom is only metastable on the surface.", "PBEsol": -1.091, "r²SCAN+rVV10": -0.992, "RPBE": -0.804}, {"member": "Ag(111)", "note": "Its own record lists a doubt, and the adatom is only metastable on the surface.", "r²SCAN+rVV10": -0.921, "PBEsol": -1.027, "RPBE": -0.745}, {"member": "Hf(0001)", "note": "Its own record lists a doubt.", "PBEsol": -0.569, "r²SCAN+rVV10": -0.646, "RPBE": -0.391}, {"member": "Re(0001)", "r²SCAN+rVV10": -0.745, "PBEsol": -0.768, "RPBE": -0.563}, {"member": "Os(0001)", "r²SCAN+rVV10": -0.682, "PBEsol": -0.764, "RPBE": -0.544}, {"member": "Ir(111)", "note": "Its own record lists a doubt.", "r²SCAN+rVV10": -1.052, "PBEsol": -1.099, "RPBE": -0.815}, {"member": "Pt(111)", "note": "Its own record lists a doubt.", "PBEsol": -0.932, "r²SCAN+rVV10": -0.914, "RPBE": -0.637}, {"member": "Au(111)", "note": "Its own record lists a doubt, and the adatom is only metastable on the surface.", "r²SCAN+rVV10": -0.916, "PBEsol": -1.053}], "agreement": {"margin": 0.02, "PBEsol against r²SCAN+rVV10": {"on_each_member's_sign": {"agree": 13, "disagree": 0}, "on_each_pair's_order": {"agree": 68, "disagree": 0, "too_close_to_tell": 10}, "mean_difference": -0.0401, "mean_absolute_difference_as_percent_of_the_mean_size": 7.7, "mean_absolute_difference_in_changes_between_members_as_percent_of_their_mean_size": 34.5}, "RPBE against r²SCAN+rVV10": {"on_each_member's_sign": {"agree": 13, "disagree": 0}, "on_each_pair's_order": {"agree": 71, "disagree": 0, "too_close_to_tell": 7}, "mean_difference": 0.212, "mean_absolute_difference_as_percent_of_the_mean_size": 23.5, "mean_absolute_difference_in_changes_between_members_as_percent_of_their_mean_size": 22.9}}}, {"quantity": "adsorption energy at the step's foot, in eV", "methods_and_checks": ["Plane-wave PAW in the DFT code. Sites and paths were searched on a learned potential that was corrected to each member's first method, and were converged in every semilocal one, while any hybrid's values are single points. The steps lie only four to six rows apart, and wider terraces weren't tried. That, the slab's thinness and its k-mesh can each move a small value by a large part of itself. An adsorption energy is from the clean slab and the free atom, and is negative where the atom binds. Against 26 measured adsorption energies of metal atoms, nearly all on metals, r²SCAN+rVV10's median error is 26% (0.53 eV; always guessing the measured median gives 15%), and it binds too strongly in 21. That misses our mark of 10%."], "members": [{"member": "Mg(0001)", "note": "Its own record lists a doubt, and the adatom is only metastable on the surface.", "r²SCAN+rVV10": -5.315, "PBEsol": -6.246, "RPBE": -4.929}, {"member": "Al(111)", "note": "Its own record lists a doubt, and the adatom is only metastable on the surface.", "r²SCAN+rVV10": -6.779}, {"member": "Ti(0001)", "note": "Its own record lists a doubt.", "PBEsol": -8.074, "r²SCAN+rVV10": -7.142, "RPBE": -6.462}, {"member": "Ni(111)", "note": "Its own record lists a doubt, and the adatom is only metastable on the surface.", "RPBE": -4.491, "r²SCAN+rVV10": -5.258}, {"member": "Cu(111)", "note": "Its own record lists a doubt, and the adatom is only metastable on the surface.", "r²SCAN+rVV10": -4.616, "PBEsol": -5.387, "RPBE": -3.937}, {"member": "Zr(0001)", "note": "Its own record lists a doubt.", "PBEsol": -7.843, "r²SCAN+rVV10": -7.069, "RPBE": -6.42}, {"member": "Ru(0001)", "note": "Its own record lists a doubt.", "PBEsol": -6.466, "r²SCAN+rVV10": -5.578, "RPBE": -4.916}, {"member": "Rh(111)", "note": "Its own record lists a doubt.", "PBEsol": -6.023, "r²SCAN+rVV10": -5.197, "RPBE": -4.452}, {"member": "Pd(111)", "note": "Its own record lists a doubt, and the adatom is only metastable on the surface.", "PBEsol": -5.342, "r²SCAN+rVV10": -4.629, "RPBE": -3.835}, {"member": "Ag(111)", "note": "Its own record lists a doubt, and the adatom is only metastable on the surface.", "r²SCAN+rVV10": -3.749, "PBEsol": -4.527, "RPBE": -3.105}, {"member": "Hf(0001)", "note": "Its own record lists a doubt.", "PBEsol": -8.104, "r²SCAN+rVV10": -7.346, "RPBE": -6.659}, {"member": "Re(0001)", "r²SCAN+rVV10": -6.137, "PBEsol": -7.0, "RPBE": -5.46}, {"member": "Os(0001)", "r²SCAN+rVV10": -5.843, "PBEsol": -6.711, "RPBE": -5.172}, {"member": "Ir(111)", "note": "Its own record lists a doubt.", "r²SCAN+rVV10": -5.574, "PBEsol": -6.388, "RPBE": -4.82}, {"member": "Pt(111)", "note": "Its own record lists a doubt.", "PBEsol": -5.656, "r²SCAN+rVV10": -4.935, "RPBE": -4.097}, {"member": "Au(111)", "note": "Its own record lists a doubt, and the adatom is only metastable on the surface.", "r²SCAN+rVV10": -4.036, "PBEsol": -4.804}], "agreement": {"margin": 0.02, "all methods": {"on_each_member's_sign": {"agree": 15, "disagree": 0}, "on_each_pair's_order": {"agree": 100, "disagree": 1, "too_close_to_tell": 3}}, "PBEsol against r²SCAN+rVV10": {"on_each_member's_sign": {"agree": 14, "disagree": 0}, "on_each_pair's_order": {"agree": 89, "disagree": 0, "too_close_to_tell": 2}, "mean_difference": -0.815, "mean_absolute_difference_as_percent_of_the_mean_size": 14.8, "mean_absolute_difference_in_changes_between_members_as_percent_of_their_mean_size": 6.4}, "RPBE against r²SCAN+rVV10": {"on_each_member's_sign": {"agree": 14, "disagree": 0}, "on_each_pair's_order": {"agree": 87, "disagree": 1, "too_close_to_tell": 3}, "mean_difference": 0.688, "mean_absolute_difference_as_percent_of_the_mean_size": 12.3, "mean_absolute_difference_in_changes_between_members_as_percent_of_their_mean_size": 8.8}}}, {"quantity": "barrier for hopping along the step's foot, in eV", "methods_and_checks": ["Plane-wave PAW in the DFT code. Sites and paths were searched on a learned potential that was corrected to each member's first method, and were converged in every semilocal one, while any hybrid's values are single points. The steps lie only four to six rows apart, and wider terraces weren't tried. That, the slab's thinness and its k-mesh can each move a small value by a large part of itself. A barrier for hopping is the highest saddle on the lowest route that was found from the adatom's lowest site to a copy of it, less that site's energy. Against 5 measured barriers along steps, r²SCAN+rVV10's median error is 35% (0.27 eV), and against 10 measured Ehrlich–Schwoebel barriers it is 0.15 eV (120% of their mean size), with 0.68 eV the worst. PBEsol's are 39% and 136%, and RPBE's 30% and 98%. Always guessing the median measured value would err by 18% and 0.05 eV (44%), so both miss our marks. It was noticed afterwards that one measured descent probably counts from a trap at the step's brink. Counted so, r²SCAN+rVV10's median error falls to 0.10 eV (85%), which still misses. Real steps have kinks, at which descent can be easier."], "members": [{"member": "Ti(0001)", "note": "Its own record lists a doubt.", "PBEsol": 0.177, "r²SCAN+rVV10": 0.135, "RPBE": 0.097}, {"member": "Ni(111)", "note": "Its own record lists a doubt, and the adatom is only metastable on the surface.", "RPBE": 0.425, "r²SCAN+rVV10": 0.484}, {"member": "Cu(111)", "note": "Its own record lists a doubt, and the adatom is only metastable on the surface.", "r²SCAN+rVV10": 0.431, "PBEsol": 0.441, "RPBE": 0.379}, {"member": "Zr(0001)", "note": "Its own record lists a doubt.", "PBEsol": 0.024, "r²SCAN+rVV10": 0.086, "RPBE": 0.049}, {"member": "Ru(0001)", "note": "Its own record lists a doubt.", "PBEsol": 0.584, "r²SCAN+rVV10": 0.55, "RPBE": 0.495}, {"member": "Rh(111)", "note": "Its own record lists a doubt.", "PBEsol": 0.649, "r²SCAN+rVV10": 0.599, "RPBE": 0.548}, {"member": "Pd(111)", "note": "Its own record lists a doubt, and the adatom is only metastable on the surface.", "PBEsol": 0.512, "r²SCAN+rVV10": 0.437, "RPBE": 0.393}, {"member": "Ag(111)", "note": "Its own record lists a doubt, and the adatom is only metastable on the surface.", "r²SCAN+rVV10": 0.437, "PBEsol": 0.485, "RPBE": 0.381}, {"member": "Hf(0001)", "note": "Its own record lists a doubt.", "PBEsol": 0.096, "r²SCAN+rVV10": 0.151, "RPBE": 0.115}, {"member": "Re(0001)", "r²SCAN+rVV10": 0.492, "PBEsol": 0.539, "RPBE": 0.441}, {"member": "Os(0001)", "r²SCAN+rVV10": 0.57, "PBEsol": 0.621, "RPBE": 0.521}, {"member": "Ir(111)", "note": "Its own record lists a doubt.", "r²SCAN+rVV10": 0.735, "PBEsol": 0.748, "RPBE": 0.624}, {"member": "Pt(111)", "note": "Its own record lists a doubt.", "PBEsol": 0.579, "r²SCAN+rVV10": 0.48, "RPBE": 0.419}, {"member": "Au(111)", "note": "Its own record lists a doubt, and the adatom is only metastable on the surface.", "r²SCAN+rVV10": 0.49, "PBEsol": 0.602}], "agreement": {"margin": 0.02, "PBEsol against r²SCAN+rVV10": {"on_each_member's_sign": {"agree": 13, "disagree": 0}, "on_each_pair's_order": {"agree": 67, "disagree": 0, "too_close_to_tell": 11}, "mean_difference": 0.0357, "mean_absolute_difference_as_percent_of_the_mean_size": 12.5, "mean_absolute_difference_in_changes_between_members_as_percent_of_their_mean_size": 26.5}, "RPBE against r²SCAN+rVV10": {"on_each_member's_sign": {"agree": 13, "disagree": 0}, "on_each_pair's_order": {"agree": 70, "disagree": 0, "too_close_to_tell": 8}, "mean_difference": -0.0538, "mean_absolute_difference_as_percent_of_the_mean_size": 12.5, "mean_absolute_difference_in_changes_between_members_as_percent_of_their_mean_size": 8.4}}}, {"quantity": "Ehrlich–Schwoebel barrier, by a hop, in eV", "methods_and_checks": ["Plane-wave PAW in the DFT code. Sites and paths were searched on a learned potential that was corrected to each member's first method, and were converged in every semilocal one, while any hybrid's values are single points. The steps lie only four to six rows apart, and wider terraces weren't tried. That, the slab's thinness and its k-mesh can each move a small value by a large part of itself. An Ehrlich–Schwoebel barrier is the descent's saddle less that of the terrace's hop. Against 5 measured barriers along steps, r²SCAN+rVV10's median error is 35% (0.27 eV), and against 10 measured Ehrlich–Schwoebel barriers it is 0.15 eV (120% of their mean size), with 0.68 eV the worst. PBEsol's are 39% and 136%, and RPBE's 30% and 98%. Always guessing the median measured value would err by 18% and 0.05 eV (44%), so both miss our marks. It was noticed afterwards that one measured descent probably counts from a trap at the step's brink. Counted so, r²SCAN+rVV10's median error falls to 0.10 eV (85%), which still misses. Real steps have kinks, at which descent can be easier."], "members": [{"member": "Ti(0001)", "note": "Its own record lists a doubt.", "PBEsol": 1.385, "RPBE": 1.149}, {"member": "Ni(111)", "note": "Its own record lists a doubt, and the adatom is only metastable on the surface.", "RPBE": 0.598, "r²SCAN+rVV10": 0.661}, {"member": "Cu(111)", "note": "Its own record lists a doubt, and the adatom is only metastable on the surface.", "r²SCAN+rVV10": 0.711, "PBEsol": 0.9, "RPBE": 0.684}, {"member": "Zr(0001)", "note": "Its own record lists a doubt.", "r²SCAN+rVV10": 0.837, "RPBE": 0.989}, {"member": "Ru(0001)", "note": "Its own record lists a doubt.", "PBEsol": 0.204, "r²SCAN+rVV10": 0.207, "RPBE": 0.115}, {"member": "Rh(111)", "note": "Its own record lists a doubt.", "PBEsol": 0.411, "r²SCAN+rVV10": 0.462, "RPBE": 0.323}, {"member": "Pd(111)", "note": "Its own record lists a doubt, and the adatom is only metastable on the surface.", "PBEsol": 0.667, "r²SCAN+rVV10": 0.647, "RPBE": 0.507}, {"member": "Ag(111)", "note": "Its own record lists a doubt, and the adatom is only metastable on the surface.", "r²SCAN+rVV10": 0.58, "PBEsol": 0.77, "RPBE": 0.505}, {"member": "Hf(0001)", "note": "Its own record lists a doubt.", "PBEsol": 1.328, "r²SCAN+rVV10": 1.273, "RPBE": 1.188}, {"member": "Re(0001)", "r²SCAN+rVV10": 0.095, "PBEsol": 0.133, "RPBE": 0.021}, {"member": "Os(0001)", "r²SCAN+rVV10": -0.135, "PBEsol": -0.132, "RPBE": -0.192}, {"member": "Ir(111)", "note": "Its own record lists a doubt.", "r²SCAN+rVV10": 0.108, "PBEsol": 0.062, "RPBE": 0.015}, {"member": "Pt(111)", "note": "Its own record lists a doubt.", "PBEsol": 0.291, "r²SCAN+rVV10": 0.332, "RPBE": 0.211}, {"member": "Au(111)", "note": "Its own record lists a doubt, and the adatom is only metastable on the surface.", "r²SCAN+rVV10": 0.375, "PBEsol": 0.513}], "agreement": {"margin": 0.02, "r²SCAN+rVV10 against RPBE": {"on_each_member's_sign": {"agree": 11, "disagree": 0, "too_close_to_tell": 1}, "on_each_pair's_order": {"agree": 63, "disagree": 0, "too_close_to_tell": 3}, "mean_difference": 0.0678, "mean_absolute_difference_as_percent_of_the_mean_size": 20.9, "mean_absolute_difference_in_changes_between_members_as_percent_of_their_mean_size": 15.2}, "PBEsol against RPBE": {"on_each_member's_sign": {"agree": 10, "disagree": 0, "too_close_to_tell": 1}, "on_each_pair's_order": {"agree": 52, "disagree": 1, "too_close_to_tell": 2}, "mean_difference": 0.136, "mean_absolute_difference_as_percent_of_the_mean_size": 30.4, "mean_absolute_difference_in_changes_between_members_as_percent_of_their_mean_size": 16.5}}}, {"quantity": "Ehrlich–Schwoebel barrier, by exchange, in eV", "methods_and_checks": ["Plane-wave PAW in the DFT code. Sites and paths were searched on a learned potential that was corrected to each member's first method, and were converged in every semilocal one, while any hybrid's values are single points. The steps lie only four to six rows apart, and wider terraces weren't tried. That, the slab's thinness and its k-mesh can each move a small value by a large part of itself. An Ehrlich–Schwoebel barrier is the descent's saddle less that of the terrace's hop. Against 5 measured barriers along steps, r²SCAN+rVV10's median error is 35% (0.27 eV), and against 10 measured Ehrlich–Schwoebel barriers it is 0.15 eV (120% of their mean size), with 0.68 eV the worst. PBEsol's are 39% and 136%, and RPBE's 30% and 98%. Always guessing the median measured value would err by 18% and 0.05 eV (44%), so both miss our marks. It was noticed afterwards that one measured descent probably counts from a trap at the step's brink. Counted so, r²SCAN+rVV10's median error falls to 0.10 eV (85%), which still misses. Real steps have kinks, at which descent can be easier."], "members": [{"member": "Ti(0001)", "note": "Its own record lists a doubt.", "PBEsol": 0.048, "RPBE": 0.131}, {"member": "Ni(111)", "note": "Its own record lists a doubt, and the adatom is only metastable on the surface.", "RPBE": -0.046, "r²SCAN+rVV10": -0.055}, {"member": "Cu(111)", "note": "Its own record lists a doubt, and the adatom is only metastable on the surface.", "r²SCAN+rVV10": -0.088, "PBEsol": -0.126, "RPBE": -0.121}, {"member": "Zr(0001)", "note": "Its own record lists a doubt.", "PBEsol": -0.109, "r²SCAN+rVV10": -0.078, "RPBE": 0.045}, {"member": "Ru(0001)", "note": "Its own record lists a doubt.", "PBEsol": 0.475, "r²SCAN+rVV10": 0.364, "RPBE": 0.46}, {"member": "Rh(111)", "note": "Its own record lists a doubt.", "PBEsol": 0.116, "r²SCAN+rVV10": 0.127, "RPBE": 0.148}, {"member": "Pd(111)", "note": "Its own record lists a doubt, and the adatom is only metastable on the surface.", "PBEsol": -0.03, "r²SCAN+rVV10": 0.021, "RPBE": -0.027}, {"member": "Ag(111)", "note": "Its own record lists a doubt, and the adatom is only metastable on the surface.", "r²SCAN+rVV10": -0.063, "PBEsol": -0.116, "RPBE": -0.126}, {"member": "Hf(0001)", "note": "Its own record lists a doubt.", "PBEsol": 0.147, "r²SCAN+rVV10": 0.183, "RPBE": 0.325}, {"member": "Re(0001)", "r²SCAN+rVV10": 0.286, "PBEsol": 0.388, "RPBE": 0.467}, {"member": "Ir(111)", "note": "Its own record lists a doubt.", "r²SCAN+rVV10": 0.418, "PBEsol": 0.402, "RPBE": 0.473}, {"member": "Pt(111)", "note": "Its own record lists a doubt.", "PBEsol": 0.122, "r²SCAN+rVV10": 0.19, "RPBE": 0.161}, {"member": "Au(111)", "note": "Its own record lists a doubt, and the adatom is only metastable on the surface.", "r²SCAN+rVV10": -0.113, "PBEsol": -0.129}], "agreement": {"margin": 0.02, "RPBE against PBEsol": {"on_each_member's_sign": {"agree": 10, "disagree": 1}, "on_each_pair's_order": {"agree": 46, "disagree": 1, "too_close_to_tell": 8}, "mean_difference": 0.0563, "mean_absolute_difference_as_percent_of_the_mean_size": 32.2, "mean_absolute_difference_in_changes_between_members_as_percent_of_their_mean_size": 29.3}, "r²SCAN+rVV10 against PBEsol": {"on_each_member's_sign": {"agree": 10, "disagree": 1}, "on_each_pair's_order": {"agree": 45, "disagree": 1, "too_close_to_tell": 9}, "mean_difference": 0.00973, "mean_absolute_difference_as_percent_of_the_mean_size": 24.7, "mean_absolute_difference_in_changes_between_members_as_percent_of_their_mean_size": 23.2}}}]}